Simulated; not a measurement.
{"formula": "InGa2Sn2", "space_group": "P4/mbm", "property": "Mössbauer parameters", "of": {"nucleus": "119Sn"}, "method": {"name": "r²SCAN", "program": "dft", "known_error": "In our tests its isomer shifts missed 27 measured ones by 0.12 mm/s on average, and its splittings were typically a quarter off, and too large for tin(II)."}, "notes": ["The parameters are for atoms at rest. Velocities are for the γ ray of 23.87 keV. The splitting has the sign of eQVzz, for the excited level's tabulated quadrupole moment Q of −132 mb (Stone, IAEA, INDC(NDS)-0833, 2021).", "The isomer shift is against CaSnO₃ or SnO₂, from the density at the nucleus by a straight line that is fitted to the measured shifts of 27 sites. How well it ranks similar crystals hasn't been tested.", "Spin–orbit coupling is left out, which can move the gradients at and beside In and Sn. In our tests it moved some heavy elements' by next to nothing, and Bi's in Bi₂Se₃ by over half.", "The remaining notes are on the crystal's structure and ground state.", "r²SCAN puts grey tin, the reference for Sn, about 0.1 eV per atom too far below white tin, the metal (against the real difference in Mehl et al., arXiv:2010.07168). So a metal's formation energy can be about 0.1 eV too high for each Sn atom, as our fit to measured intermetallics also finds, with a wide scatter. That changes its energy above the hull only where elemental Sn is a competing phase."], "values": {"sites": {"Sn": {"isomer_shift_mm_per_s": 2.54, "quadrupole_splitting_mm_per_s": -0.56, "Vzz_1e21_V_per_m2": 6.58, "asymmetry": 0.33, "Vzz_axis": "along c (towards a neighbouring Sn)"}}}, "structure": {"cell": {"a": 8.521, "c": 3.309}, "sites": [["In", "2a", 0, 0, 0], ["Ga", "4h", 0.1395, 0.6395, 0.5], ["Sn", "4g", 0.3449, 0.8449, 0]], "relaxed_in": "r²SCAN", "starting_structure": "a calculated one from the Alexandria database"}, "ground_state": {"method": "r²SCAN", "program": "dft", "energy_above_hull_meV_per_atom": 169, "magnetic_order": "none"}, "notes_on_the_results": {"notes": ["By Löwdin's projections, Sn's valence shell holds 1.44 s and 2.37 p electrons, of which the p orbital along the axis of Vzz holds 0.73 electrons, and the two across it 0.82 each on average. These counts move charge from anions to cations, so they compare only between sites with like neighbours, and to about 0.03 electron. In our tests an imbalance of under 0.2 electron followed the gradient poorly. In a few test crystals an s electron was worth about +3.6 mm/s of shift, and a p electron −0.4."]}, "run_times": {"this_property": ["r²SCAN single point with electric field gradients, 2 runs (10 atoms): 10 s (1,664 k-points) and 13 s (792 k-points) on 16 vCPUs (AMD EPYC).", "r²SCAN single point (10 atoms, 400 k-points): 24 s on 4 vCPUs (Intel Xeon).", "Together these used 7.7 vCPU-minutes."]}}